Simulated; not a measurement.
{"material": "amorphous Al₀.₅Ti₀.₅O₁.₀₇N₀.₄₆ on GaN", "family": "amorphous insulators on GaN and silicon carbide", "design": {"channel": "GaN", "host": "Ti", "guest": "Al", "share": 0.5, "nitrogen": 0.3}, "what": "one periodic stack of amorphous Al₀.₅Ti₀.₅O₁.₀₇N₀.₄₆ and GaN(0001), with two interfaces", "formula": "Al25Ga120Ti25H18N145O59", "method": "Quenched from the melt with the learned potential PET-MAD, and partly relaxed in r²SCAN with the channel's inner planes held. The barriers use this stack's line-up, HSE06 edges for the channel, and dielectric-dependent PBE0 edges for the vibrating glass. The channel is two mirrored halves, whose backs are capped with hydrogen and face each other across a gap.", "check_against_measurements": {"summary": "Barriers for holes were compared with 18 photoemission values from three groups, mostly of simple oxides on GaN. A change of insulator within one group's values was 0.63 eV off, against 1.03 eV for predicting no change, but among the metal oxides alone it was hardly better than predicting no change. Barriers for electrons failed the same check (1.6 eV off, no better than no change), and oxynitrides, the interface's own dipole and the other properties are unchecked.", "properties": {"barrier for holes": {"bar": "missed, with an error in a change of 0.63 eV, where 0.5 was allowed and predicting no change gives 1.03", "least_change_taken_as_resolved": "0.65 eV"}}, "failed": {"barrier for electrons": "an error in a change of 1.63 eV, against a bar of 0.50 and 1.60 for predicting no change"}}, "known_limit": "Against 12 measured cases on GaN and SiC, ten of this method's conduction edges were within about 0.8 eV, as often high as low. MgO's was about 3 eV too low, and that of an oxide of Al and Ti 1.5 eV too high. So a change in the barrier for electrons between insulators was no better than predicting none.", "caveats": ["By our own rule, a cell is partly crystallised if its cations' strongest Bragg peak is over half a perfect crystal's. Glassy ones have 0.15 to 0.4 of it, and some lie between.", "The hybrid's gaps of these glasses can miss those of real films by about 2 eV either way. Silica's is 9.9 eV against a measured 8.9 (Afanas'ev and Stesmans, 2000), and MgO's barriers on GaN are 2.3 eV for holes and 0.1 for electrons, against a measured 1.2 and 2.8 (Supardan and colleagues, 2019)."], "why_null": "On GaN, this method put the conduction edge about 3 eV too low for MgO, and 1.5 eV too high for an oxide of Al and Ti, so it gives no barrier for electrons for insulators like those.", "against_photoemission": "This very pair wasn't compared. In the check's Al₀.₆₄Ti₀.₃₆O₁.₆₈ on GaN, the insulator's conduction edge over the channel's valence edge is 1.55 eV above one group's measured value, and the barrier for holes is 0.66 eV above one group's measured value. Nitrogen moves the valence edge, and this design may miss by another amount.", "quench_ps": 13.8, "partly_crystallised": false, "strongest_bragg_peak_of_the_cations": 0.214, "barriers_ev": {"electrons": null, "holes": 0.279}, "r2scan_gap_at_one_k_point_ev": 1.225, "largest_force_left_ev_angstrom": 0.078, "structure_from_learned_potential": {"lattice_angstrom": [[9.567, 5.524, 0.0], [-9.567, 5.524, 0.0], [0.0, 0.0, 46.003]], "sites_fractional": [["Ga", 0.0106, 0.5043, 0.6076], ["Ga", 0.1692, 0.8344, 0.6109], ["Ga", 0.0027, 0.998, 0.6136], ["Ga", 0.1706, 0.3332, 0.6065], ["Ga", 0.34, 0.675, 0.6072], ["Ga", 0.3383, 0.1673, 0.6065], ["Ga", 0.4982, 0.5001, 0.6102], ["Ga", 0.6736, 0.8407, 0.6084], ["Ga", 0.5031, 0.0016, 0.6071], ["Ga", 0.671, 0.3331, 0.6121], ["Ga", 0.8402, 0.668, 0.61], ["Ga", 0.8396, 0.1747, 0.611], ["N", 0.1731, 0.6734, 0.5945], ["N", 0.3336, 0.9979, 0.5948], ["N", 0.1673, 0.1626, 0.5958], ["N", 0.3383, 0.5052, 0.5956], ["N", 0.5079, 0.8375, 0.5939], ["N", 0.5069, 0.3387, 0.5962], ["N", 0.6695, 0.6671, 0.5978], ["N", 0.8423, 0.008, 0.597], ["N", 0.6717, 0.1713, 0.5958], ["N", 0.8376, 0.4993, 0.5971], ["N", 0.0022, 0.834, 0.5963], ["N", 0.0052, 0.3357, 0.5943], ["Ga", 0.1674, 0.6682, 0.5527], ["Ga", 0.3326, 0.9985, 0.5528], ["Ga", 0.1654, 0.1646, 0.5533], ["Ga", 0.3344, 0.5009, 0.5528], ["Ga", 0.5013, 0.8341, 0.5523], ["Ga", 0.5018, 0.3345, 0.5534], ["Ga", 0.6671, 0.6666, 0.5539], ["Ga", 0.8358, 0.0021, 0.5541], ["Ga", 0.6681, 0.168, 0.5535], ["Ga", 0.8334, 0.4995, 0.5538], ["Ga", 0.0007, 0.8341, 0.5539], ["Ga", 0.9999, 0.3331, 0.5526], ["N", 0.0, 0.5, 0.5395], ["N", 0.1667, 0.8333, 0.5395], ["N", 0.0, 0.0, 0.5395], ["N", 0.1667, 0.3333, 0.5395], ["N", 0.3333, 0.6667, 0.5395], ["N", 0.3333, 0.1667, 0.5395], ["N", 0.5, 0.5, 0.5395], ["N", 0.6667, 0.8333, 0.5395], ["N", 0.5, 0.0, 0.5395], ["N", 0.6667, 0.3333, 0.5395], ["N", 0.8333, 0.6667, 0.5395], ["N", 0.8333, 0.1667, 0.5395], ["Ga", 0.0, 0.5, 0.497], ["Ga", 0.1667, 0.8333, 0.497], ["Ga", 0.0, 0.0, 0.497], ["Ga", 0.1667, 0.3333, 0.497], ["Ga", 0.3333, 0.6667, 0.497], ["Ga", 0.3333, 0.1667, 0.497], ["Ga", 0.5, 0.5, 0.497], ["Ga", 0.6667, 0.8333, 0.497], ["Ga", 0.5, 0.0, 0.497], ["Ga", 0.6667, 0.3333, 0.497], ["Ga", 0.8333, 0.6667, 0.497], ["Ga", 0.8333, 0.1667, 0.497], ["N", 0.1667, 0.6667, 0.4831], ["N", 0.3333, 1.0, 0.4831], ["N", 0.1667, 0.1667, 0.4831], ["N", 0.3333, 0.5, 0.4831], ["N", 0.5, 0.8333, 0.4831], ["N", 0.5, 0.3333, 0.4831], ["N", 0.6667, 0.6667, 0.4831], ["N", 0.8333, 1.0, 0.4831], ["N", 0.6667, 0.1667, 0.4831], ["N", 0.8333, 0.5, 0.4831], ["N", 0.0, 0.8333, 0.4831], ["N", 1.0, 0.3333, 0.4831], ["Ga", 0.1667, 0.6667, 0.4405], ["Ga", 0.3333, 1.0, 0.4405], ["Ga", 0.1667, 0.1667, 0.4405], ["Ga", 0.3333, 0.5, 0.4405], ["Ga", 0.5, 0.8333, 0.4405], ["Ga", 0.5, 0.3333, 0.4405], ["Ga", 0.6667, 0.6667, 0.4405], ["Ga", 0.8333, 1.0, 0.4405], ["Ga", 0.6667, 0.1667, 0.4405], ["Ga", 0.8333, 0.5, 0.4405], ["Ga", 0.0, 0.8333, 0.4405], ["Ga", 1.0, 0.3333, 0.4405], ["N", 0.0, 0.5, 0.4266], ["N", 0.1667, 0.8333, 0.4266], ["N", 0.0, 0.0, 0.4266], ["N", 0.1667, 0.3333, 0.4266], ["N", 0.3333, 0.6667, 0.4266], ["N", 0.3333, 0.1667, 0.4266], ["N", 0.5, 0.5, 0.4266], ["N", 0.6667, 0.8333, 0.4266], ["N", 0.5, 0.0, 0.4266], ["N", 0.6667, 0.3333, 0.4266], ["N", 0.8333, 0.6667, 0.4266], ["N", 0.8333, 0.1667, 0.4266], ["Ga", 0.0, 0.5, 0.3841], ["Ga", 0.1667, 0.8333, 0.3841], ["Ga", 0.0, 0.0, 0.3841], ["Ga", 0.1667, 0.3333, 0.3841], ["Ga", 0.3333, 0.6667, 0.3841], ["Ga", 0.3333, 0.1667, 0.3841], ["Ga", 0.5, 0.5, 0.3841], ["Ga", 0.6667, 0.8333, 0.3841], ["Ga", 0.5, 0.0, 0.3841], ["Ga", 0.6667, 0.3333, 0.3841], ["Ga", 0.8333, 0.6667, 0.3841], ["Ga", 0.8333, 0.1667, 0.3841], ["N", 0.1667, 0.6667, 0.3702], ["N", 0.3333, 1.0, 0.3702], ["N", 0.1667, 0.1667, 0.3702], ["N", 0.3333, 0.5, 0.3702], ["N", 0.5, 0.8333, 0.3702], ["N", 0.5, 0.3333, 0.3702], ["N", 0.6667, 0.6667, 0.3702], ["N", 0.8333, 1.0, 0.3702], ["N", 0.6667, 0.1667, 0.3702], ["N", 0.8333, 0.5, 0.3702], ["N", 0.0, 0.8333, 0.3702], ["N", 1.0, 0.3333, 0.3702], ["H", 0.3333, 1.0, 0.348], ["H", 0.1667, 0.1667, 0.348], ["H", 0.3333, 0.5, 0.348], ["H", 0.5, 0.8333, 0.348], ["H", 0.6667, 0.6667, 0.348], ["H", 0.6667, 0.1667, 0.348], ["H", 0.8333, 0.5, 0.348], ["H", 0.0, 0.8333, 0.348], ["H", 1.0, 0.3333, 0.348], ["Ga", 0.9981, 0.5026, 0.9988], ["Ga", 0.1627, 0.8299, 0.9988], ["Ga", 0.0, 0.0001, 0.0014], ["Ga", 0.1639, 0.328, 0.0002], ["Ga", 0.3286, 0.6657, 0.0041], ["Ga", 0.3317, 0.16, 0.9994], ["Ga", 0.4892, 0.4921, 0.0023], ["Ga", 0.6568, 0.8241, 0.9994], ["Ga", 0.4994, 0.0009, 0.0012], ["Ga", 0.6626, 0.3341, 0.997], ["Ga", 0.8283, 0.668, 0.9966], ["Ga", 0.8346, 0.1707, 0.9994], ["N", 0.1605, 0.6661, 0.0152], ["N", 0.3298, 0.9955, 0.0142], ["N", 0.169, 0.1657, 0.0143], ["N", 0.3258, 0.4957, 0.016], ["N", 0.4988, 0.8348, 0.0147], ["N", 0.4969, 0.3277, 0.0139], ["N", 0.6614, 0.6598, 0.0138], ["N", 0.8277, 0.9971, 0.012], ["N", 0.6664, 0.1693, 0.0137], ["N", 0.8292, 0.501, 0.0123], ["N", 0.9946, 0.8294, 0.0138], ["N", 0.0002, 0.3357, 0.0139], ["Ga", 0.1648, 0.6666, 0.0568], ["Ga", 0.3324, 0.9991, 0.0564], ["Ga", 0.1679, 0.1671, 0.0566], ["Ga", 0.3321, 0.4988, 0.0575], ["Ga", 0.5007, 0.8342, 0.0569], ["Ga", 0.5002, 0.3319, 0.0562], ["Ga", 0.6672, 0.6658, 0.0562], ["Ga", 0.8323, 0.9998, 0.0557], ["Ga", 0.6671, 0.168, 0.056], ["Ga", 0.8326, 0.5003, 0.0551], ["Ga", 0.9991, 0.8317, 0.0559], ["Ga", 0.0004, 0.3344, 0.0561], ["N", 0.0, 0.5, 0.0704], ["N", 0.1667, 0.8333, 0.0704], ["N", 0.0, 0.0, 0.0704], ["N", 0.1667, 0.3333, 0.0704], ["N", 0.3333, 0.6667, 0.0704], ["N", 0.3333, 0.1667, 0.0704], ["N", 0.5, 0.5, 0.0704], ["N", 0.6667, 0.8333, 0.0704], ["N", 0.5, 0.0, 0.0704], ["N", 0.6667, 0.3333, 0.0704], ["N", 0.8333, 0.6667, 0.0704], ["N", 0.8333, 0.1667, 0.0704], ["Ga", 0.0, 0.5, 0.1129], ["Ga", 0.1667, 0.8333, 0.1129], ["Ga", 0.0, 0.0, 0.1129], ["Ga", 0.1667, 0.3333, 0.1129], ["Ga", 0.3333, 0.6667, 0.1129], ["Ga", 0.3333, 0.1667, 0.1129], ["Ga", 0.5, 0.5, 0.1129], ["Ga", 0.6667, 0.8333, 0.1129], ["Ga", 0.5, 0.0, 0.1129], ["Ga", 0.6667, 0.3333, 0.1129], ["Ga", 0.8333, 0.6667, 0.1129], ["Ga", 0.8333, 0.1667, 0.1129], ["N", 0.1667, 0.6667, 0.1268], ["N", 0.3333, 1.0, 0.1268], ["N", 0.1667, 0.1667, 0.1268], ["N", 0.3333, 0.5, 0.1268], ["N", 0.5, 0.8333, 0.1268], ["N", 0.5, 0.3333, 0.1268], ["N", 0.6667, 0.6667, 0.1268], ["N", 0.8333, 1.0, 0.1268], ["N", 0.6667, 0.1667, 0.1268], ["N", 0.8333, 0.5, 0.1268], ["N", 0.0, 0.8333, 0.1268], ["N", 1.0, 0.3333, 0.1268], ["Ga", 0.1667, 0.6667, 0.1694], ["Ga", 0.3333, 1.0, 0.1694], ["Ga", 0.1667, 0.1667, 0.1694], ["Ga", 0.3333, 0.5, 0.1694], ["Ga", 0.5, 0.8333, 0.1694], ["Ga", 0.5, 0.3333, 0.1694], ["Ga", 0.6667, 0.6667, 0.1694], ["Ga", 0.8333, 1.0, 0.1694], ["Ga", 0.6667, 0.1667, 0.1694], ["Ga", 0.8333, 0.5, 0.1694], ["Ga", 0.0, 0.8333, 0.1694], ["Ga", 1.0, 0.3333, 0.1694], ["N", 0.0, 0.5, 0.1833], ["N", 0.1667, 0.8333, 0.1833], ["N", 0.0, 0.0, 0.1833], ["N", 0.1667, 0.3333, 0.1833], ["N", 0.3333, 0.6667, 0.1833], ["N", 0.3333, 0.1667, 0.1833], ["N", 0.5, 0.5, 0.1833], ["N", 0.6667, 0.8333, 0.1833], ["N", 0.5, 0.0, 0.1833], ["N", 0.6667, 0.3333, 0.1833], ["N", 0.8333, 0.6667, 0.1833], ["N", 0.8333, 0.1667, 0.1833], ["Ga", 0.0, 0.5, 0.2258], ["Ga", 0.1667, 0.8333, 0.2258], ["Ga", 0.0, 0.0, 0.2258], ["Ga", 0.1667, 0.3333, 0.2258], ["Ga", 0.3333, 0.6667, 0.2258], ["Ga", 0.3333, 0.1667, 0.2258], ["Ga", 0.5, 0.5, 0.2258], ["Ga", 0.6667, 0.8333, 0.2258], ["Ga", 0.5, 0.0, 0.2258], ["Ga", 0.6667, 0.3333, 0.2258], ["Ga", 0.8333, 0.6667, 0.2258], ["Ga", 0.8333, 0.1667, 0.2258], ["N", 0.1667, 0.6667, 0.2397], ["N", 0.3333, 1.0, 0.2397], ["N", 0.1667, 0.1667, 0.2397], ["N", 0.3333, 0.5, 0.2397], ["N", 0.5, 0.8333, 0.2397], ["N", 0.5, 0.3333, 0.2397], ["N", 0.6667, 0.6667, 0.2397], ["N", 0.8333, 1.0, 0.2397], ["N", 0.6667, 0.1667, 0.2397], ["N", 0.8333, 0.5, 0.2397], ["N", 0.0, 0.8333, 0.2397], ["N", 1.0, 0.3333, 0.2397], ["H", 0.3333, 1.0, 0.2619], ["H", 0.1667, 0.1667, 0.2619], ["H", 0.3333, 0.5, 0.2619], ["H", 0.5, 0.8333, 0.2619], ["H", 0.6667, 0.6667, 0.2619], ["H", 0.6667, 0.1667, 0.2619], ["H", 0.8333, 0.5, 0.2619], ["H", 0.0, 0.8333, 0.2619], ["H", 1.0, 0.3333, 0.2619], ["O", 0.5648, 0.4797, 0.8056], ["O", 0.8249, 0.1643, 0.7564], ["O", 0.2804, 0.9214, 0.7524], ["O", 0.3889, 0.4627, 0.853], ["O", 0.532, 0.1927, 0.7922], ["N", 0.3602, 0.0701, 0.6974], ["Ti", 0.825, 0.9158, 0.6777], ["N", 0.9972, 0.5144, 0.9565], ["N", 0.6586, 0.3399, 0.9543], ["O", 0.6766, 0.8626, 0.6488], ["Al", 0.8225, 0.5072, 0.9431], ["O", 0.4869, 0.4879, 0.6538], ["O", 0.3206, 0.9989, 0.9025], ["N", 0.5058, 0.0056, 0.6478], ["Al", 0.9691, 0.5219, 0.8875], ["Ti", 0.7197, 0.0378, 0.7228], ["Ti", 0.9506, 0.1079, 0.7735], ["N", 0.1282, 0.6876, 0.7969], ["Al", 0.3804, 0.1353, 0.8769], ["N", 0.646, 0.1199, 0.699], ["O", 0.794, 0.3198, 0.8637], ["O", 0.9455, 0.967, 0.855], ["Al", 0.7137, 0.6456, 0.7975], ["O", 0.1495, 0.8115, 0.6511], ["N", 0.5001, 0.552, 0.9165], ["Al", 0.2823, 0.8239, 0.89], ["O", 0.8544, 0.4375, 0.7537], ["Al", 0.6178, 0.9423, 0.8913], ["N", 0.7142, 0.8513, 0.9045], ["O", 0.2827, 0.1826, 0.7915], ["O", 0.342, 0.6648, 0.8204], ["O", 0.4039, 0.4296, 0.9656], ["Al", 0.3832, 0.8216, 0.8379], ["O", 0.4988, 0.36, 0.7493], ["O", 0.0763, 0.5261, 0.6458], ["O", 0.9579, 0.1299, 0.9059], ["O", 0.1105, 0.907, 0.8055], ["Ti", 0.2509, 0.8973, 0.7148], ["O", 0.51, 0.0298, 0.9608], ["N", 0.1671, 0.8288, 0.9574], ["O", 0.8314, 0.2049, 0.96], ["Al", 0.3684, 0.5485, 0.9431], ["Ti", 0.6605, 0.2873, 0.89], ["O", 0.8527, 0.7843, 0.6996], ["O", 0.9978, 0.5425, 0.8486], ["Ti", 0.1808, 0.5476, 0.7909], ["O", 0.2036, 0.4941, 0.9256], ["O", 0.5738, 0.8824, 0.7563], ["Al", 0.9981, 0.7951, 0.6738], ["Ti", 0.6681, 0.7065, 0.9311], ["Al", 0.6123, 0.8811, 0.7939], ["O", 0.3077, 0.641, 0.9655], ["N", 0.6305, 0.8541, 0.7029], ["O", 0.9618, 0.3688, 0.9035], ["N", 0.9981, 0.9636, 0.6549], ["Ti", 0.1682, 0.0825, 0.8196], ["Ti", 0.0054, 0.5442, 0.7316], ["O", 0.0022, 0.7333, 0.7474], ["O", 0.6069, 0.7252, 0.806], ["O", 0.2588, 0.1319, 0.8529], ["N", 0.6606, 0.3376, 0.6559], ["Ti", 0.4351, 0.3125, 0.9375], ["Ti", 0.0627, 0.1137, 0.7194], ["Al", 0.9157, 0.3624, 0.8342], ["Al", 0.5866, 0.135, 0.8218], ["Al", 0.2582, 0.4399, 0.7477], ["Al", 0.3427, 0.9635, 0.9411], ["O", 0.1098, 0.2541, 0.747], ["O", 0.3588, 0.1654, 0.6465], ["Al", 0.8579, 0.2037, 0.8855], ["O", 0.368, 0.7189, 0.6471], ["N", 0.6729, 0.1336, 0.9072], ["N", 0.4299, 0.5599, 0.7276], ["O", 0.2348, 0.5134, 0.6854], ["O", 0.5257, 0.1519, 0.8561], ["Al", 0.8426, 0.3095, 0.777], ["N", 0.9509, 0.4061, 0.6983], ["O", 0.4526, 0.8496, 0.8734], ["N", 0.8734, 0.2393, 0.6505], ["N", 0.2701, 0.2703, 0.9148], ["N", 0.8932, 0.0783, 0.7011], ["Al", 0.4089, 0.4165, 0.8881], ["Al", 0.6682, 0.1733, 0.9465], ["Al", 0.3184, 0.414, 0.6745], ["O", 0.1018, 0.2693, 0.9608], ["O", 0.8376, 0.6528, 0.6516], ["O", 0.7917, 0.9989, 0.8006], ["Al", 0.8815, 0.788, 0.7388], ["O", 0.522, 0.9489, 0.8153], ["Ti", 0.0472, 0.3687, 0.6676], ["O", 0.7649, 0.2444, 0.8115], ["O", 0.2303, 0.8203, 0.8512], ["N", 0.8347, 0.6808, 0.9528], ["O", 0.1864, 0.3368, 0.6462], ["Ti", 0.8867, 0.0695, 0.8367], ["O", 0.0832, 0.6991, 0.6979], ["O", 0.0293, 0.9967, 0.9624], ["O", 0.1059, 0.9477, 0.7037], ["O", 0.971, 0.2527, 0.8517], ["O", 0.0269, 0.9356, 0.912], ["N", 0.4981, 0.3067, 0.8957], ["Ti", 0.101, 0.1405, 0.9306], ["Ti", 0.4972, 0.1386, 0.6703], ["Ti", 0.5178, 0.8708, 0.6695], ["N", 0.2223, 0.239, 0.6944], ["Ti", 0.7832, 0.2829, 0.6796], ["O", 0.7437, 0.0385, 0.8626], ["Al", 0.1883, 0.6728, 0.9407], ["O", 0.6568, 0.5074, 0.704], ["N", 0.9491, 0.9736, 0.7512], ["Al", 0.8969, 0.9499, 0.8928], ["Ti", 0.6637, 0.5064, 0.667], ["O", 0.6026, 0.7535, 0.9622], ["N", 0.3041, 0.4632, 0.7871], ["Ti", 0.0463, 0.7152, 0.8275], ["O", 0.113, 0.6728, 0.9025], ["Al", 0.133, 0.8247, 0.7742], ["Al", 0.0135, 0.8434, 0.9449], ["Ti", 0.0284, 0.3737, 0.9404], ["Ti", 0.4259, 0.5469, 0.8176], ["N", 0.1616, 0.5451, 0.7488], ["Al", 0.5764, 0.5283, 0.7358], ["O", 0.7221, 0.6623, 0.7571], ["O", 0.8663, 0.6759, 0.8149], ["Ti", 0.4671, 0.3063, 0.7857], ["O", 0.8084, 0.4874, 0.9042], ["N", 0.363, 0.8027, 0.7], ["O", 0.0039, 0.3922, 0.7988], ["O", 0.3501, 0.814, 0.9248], ["Ti", 0.2173, 0.0909, 0.675], ["O", 0.3442, 0.1409, 0.9579], ["Ti", 0.4717, 0.7494, 0.7269], ["Ti", 0.2124, 0.6673, 0.674], ["O", 0.0448, 0.1463, 0.8089]]}, "structure_after_r2scan": {"lattice_angstrom": [[9.567, 5.524, 0.0], [-9.567, 5.524, 0.0], [0.0, 0.0, 46.003]], "sites_fractional": [["Ga", 0.0104, 0.505, 0.6075], ["Ga", 0.1692, 0.8348, 0.6108], ["Ga", 0.0017, 0.9973, 0.6137], ["Ga", 0.1736, 0.3358, 0.6086], ["Ga", 0.3403, 0.675, 0.6078], ["Ga", 0.3382, 0.1684, 0.6072], ["Ga", 0.4984, 0.5006, 0.6119], ["Ga", 0.6727, 0.8407, 0.6087], ["Ga", 0.5025, 0.0019, 0.6074], ["Ga", 0.6705, 0.3328, 0.6123], ["Ga", 0.8402, 0.6678, 0.6101], ["Ga", 0.8404, 0.1748, 0.6112], ["N", 0.1741, 0.674, 0.5946], ["N", 0.3334, 0.9995, 0.5949], ["N", 0.1676, 0.1647, 0.5965], ["N", 0.34, 0.5061, 0.596], ["N", 0.5074, 0.8378, 0.5941], ["N", 0.5066, 0.3396, 0.5966], ["N", 0.6694, 0.6673, 0.5981], ["N", 0.8417, 0.0072, 0.5969], ["N", 0.6721, 0.1714, 0.5959], ["N", 0.8374, 0.4993, 0.5969], ["N", 0.0022, 0.8339, 0.5963], ["N", 0.0078, 0.337, 0.5948], ["Ga", 0.1677, 0.6684, 0.5528], ["Ga", 0.3325, 0.9989, 0.5529], ["Ga", 0.1654, 0.1653, 0.5538], ["Ga", 0.3345, 0.5008, 0.5533], ["Ga", 0.5011, 0.8341, 0.5525], ["Ga", 0.5019, 0.335, 0.5538], ["Ga", 0.6667, 0.6664, 0.5543], ["Ga", 0.8356, 0.002, 0.5542], ["Ga", 0.6682, 0.1681, 0.5536], ["Ga", 0.8332, 0.4994, 0.5539], ["Ga", 0.0006, 0.834, 0.5539], ["Ga", 0.0006, 0.3332, 0.5531], ["N", 0.0, 0.5, 0.5395], ["N", 0.1667, 0.8333, 0.5395], ["N", 0.0, 0.0, 0.5395], ["N", 0.1667, 0.3333, 0.5395], ["N", 0.3333, 0.6667, 0.5395], ["N", 0.3333, 0.1667, 0.5395], ["N", 0.5, 0.5, 0.5395], ["N", 0.6667, 0.8333, 0.5395], ["N", 0.5, 0.0, 0.5395], ["N", 0.6667, 0.3333, 0.5395], ["N", 0.8333, 0.6667, 0.5395], ["N", 0.8333, 0.1667, 0.5395], ["Ga", 0.0, 0.5, 0.497], ["Ga", 0.1667, 0.8333, 0.497], ["Ga", 0.0, 0.0, 0.497], ["Ga", 0.1667, 0.3333, 0.497], ["Ga", 0.3333, 0.6667, 0.497], ["Ga", 0.3333, 0.1667, 0.497], ["Ga", 0.5, 0.5, 0.497], ["Ga", 0.6667, 0.8333, 0.497], ["Ga", 0.5, 0.0, 0.497], ["Ga", 0.6667, 0.3333, 0.497], ["Ga", 0.8333, 0.6667, 0.497], ["Ga", 0.8333, 0.1667, 0.497], ["N", 0.1667, 0.6667, 0.4831], ["N", 0.3333, 1.0, 0.4831], ["N", 0.1667, 0.1667, 0.4831], ["N", 0.3333, 0.5, 0.4831], ["N", 0.5, 0.8333, 0.4831], ["N", 0.5, 0.3333, 0.4831], ["N", 0.6667, 0.6667, 0.4831], ["N", 0.8333, 1.0, 0.4831], ["N", 0.6667, 0.1667, 0.4831], ["N", 0.8333, 0.5, 0.4831], ["N", 0.0, 0.8333, 0.4831], ["N", 1.0, 0.3333, 0.4831], ["Ga", 0.1667, 0.6667, 0.4405], ["Ga", 0.3333, 1.0, 0.4405], ["Ga", 0.1667, 0.1667, 0.4405], ["Ga", 0.3333, 0.5, 0.4405], ["Ga", 0.5, 0.8333, 0.4405], ["Ga", 0.5, 0.3333, 0.4405], ["Ga", 0.6667, 0.6667, 0.4405], ["Ga", 0.8333, 1.0, 0.4405], ["Ga", 0.6667, 0.1667, 0.4405], ["Ga", 0.8333, 0.5, 0.4405], ["Ga", 0.0, 0.8333, 0.4405], ["Ga", 1.0, 0.3333, 0.4405], ["N", 0.0, 0.5, 0.4266], ["N", 0.1667, 0.8333, 0.4266], ["N", 0.0, 0.0, 0.4266], ["N", 0.1667, 0.3333, 0.4266], ["N", 0.3333, 0.6667, 0.4266], ["N", 0.3333, 0.1667, 0.4266], ["N", 0.5, 0.5, 0.4266], ["N", 0.6667, 0.8333, 0.4266], ["N", 0.5, 0.0, 0.4266], ["N", 0.6667, 0.3333, 0.4266], ["N", 0.8333, 0.6667, 0.4266], ["N", 0.8333, 0.1667, 0.4266], ["Ga", 0.0, 0.5, 0.3841], ["Ga", 0.1667, 0.8333, 0.3841], ["Ga", 0.0, 0.0, 0.3841], ["Ga", 0.1667, 0.3333, 0.3841], ["Ga", 0.3333, 0.6667, 0.3841], ["Ga", 0.3333, 0.1667, 0.3841], ["Ga", 0.5, 0.5, 0.3841], ["Ga", 0.6667, 0.8333, 0.3841], ["Ga", 0.5, 0.0, 0.3841], ["Ga", 0.6667, 0.3333, 0.3841], ["Ga", 0.8333, 0.6667, 0.3841], ["Ga", 0.8333, 0.1667, 0.3841], ["N", 0.1667, 0.6667, 0.3702], ["N", 0.3333, 1.0, 0.3702], ["N", 0.1667, 0.1667, 0.3702], ["N", 0.3333, 0.5, 0.3702], ["N", 0.5, 0.8333, 0.3702], ["N", 0.5, 0.3333, 0.3702], ["N", 0.6667, 0.6667, 0.3702], ["N", 0.8333, 1.0, 0.3702], ["N", 0.6667, 0.1667, 0.3702], ["N", 0.8333, 0.5, 0.3702], ["N", 0.0, 0.8333, 0.3702], ["N", 1.0, 0.3333, 0.3702], ["H", 0.3333, 1.0, 0.348], ["H", 0.1667, 0.1667, 0.348], ["H", 0.3333, 0.5, 0.348], ["H", 0.5, 0.8333, 0.348], ["H", 0.6667, 0.6667, 0.348], ["H", 0.6667, 0.1667, 0.348], ["H", 0.8333, 0.5, 0.348], ["H", 0.0, 0.8333, 0.348], ["H", 1.0, 0.3333, 0.348], ["Ga", 0.9962, 0.5013, 0.9988], ["Ga", 0.1611, 0.8284, 0.9987], ["Ga", 0.9988, 0.9988, 0.0014], ["Ga", 0.1622, 0.3267, 0.0001], ["Ga", 0.3272, 0.6637, 0.0039], ["Ga", 0.3299, 0.1592, 0.9997], ["Ga", 0.4867, 0.4907, 0.0024], ["Ga", 0.6558, 0.8232, 0.9995], ["Ga", 0.497, 0.9993, 0.0012], ["Ga", 0.6602, 0.3326, 0.9972], ["Ga", 0.8262, 0.6665, 0.9966], ["Ga", 0.832, 0.169, 0.9994], ["N", 0.1594, 0.6647, 0.015], ["N", 0.3281, 0.9945, 0.0142], ["N", 0.167, 0.1646, 0.0143], ["N", 0.3241, 0.4944, 0.0161], ["N", 0.4971, 0.8333, 0.0145], ["N", 0.495, 0.3268, 0.014], ["N", 0.6595, 0.6586, 0.0137], ["N", 0.8268, 0.9963, 0.012], ["N", 0.6643, 0.1678, 0.0136], ["N", 0.8274, 0.4996, 0.0123], ["N", 0.9931, 0.8282, 0.0137], ["N", 0.9983, 0.334, 0.0137], ["Ga", 0.1646, 0.6664, 0.0567], ["Ga", 0.3321, 0.9989, 0.0564], ["Ga", 0.1676, 0.1671, 0.0565], ["Ga", 0.3318, 0.4987, 0.0575], ["Ga", 0.5003, 0.834, 0.0568], ["Ga", 0.5, 0.3319, 0.0562], ["Ga", 0.667, 0.6656, 0.0561], ["Ga", 0.8322, 0.9997, 0.0556], ["Ga", 0.6667, 0.1678, 0.056], ["Ga", 0.8323, 0.5003, 0.0551], ["Ga", 0.9989, 0.8315, 0.0559], ["Ga", 0.0002, 0.3344, 0.056], ["N", 0.0, 0.5, 0.0704], ["N", 0.1667, 0.8333, 0.0704], ["N", 0.0, 0.0, 0.0704], ["N", 0.1667, 0.3333, 0.0704], ["N", 0.3333, 0.6667, 0.0704], ["N", 0.3333, 0.1667, 0.0704], ["N", 0.5, 0.5, 0.0704], ["N", 0.6667, 0.8333, 0.0704], ["N", 0.5, 0.0, 0.0704], ["N", 0.6667, 0.3333, 0.0704], ["N", 0.8333, 0.6667, 0.0704], ["N", 0.8333, 0.1667, 0.0704], ["Ga", 0.0, 0.5, 0.1129], ["Ga", 0.1667, 0.8333, 0.1129], ["Ga", 0.0, 0.0, 0.1129], ["Ga", 0.1667, 0.3333, 0.1129], ["Ga", 0.3333, 0.6667, 0.1129], ["Ga", 0.3333, 0.1667, 0.1129], ["Ga", 0.5, 0.5, 0.1129], ["Ga", 0.6667, 0.8333, 0.1129], ["Ga", 0.5, 0.0, 0.1129], ["Ga", 0.6667, 0.3333, 0.1129], ["Ga", 0.8333, 0.6667, 0.1129], ["Ga", 0.8333, 0.1667, 0.1129], ["N", 0.1667, 0.6667, 0.1268], ["N", 0.3333, 1.0, 0.1268], ["N", 0.1667, 0.1667, 0.1268], ["N", 0.3333, 0.5, 0.1268], ["N", 0.5, 0.8333, 0.1268], ["N", 0.5, 0.3333, 0.1268], ["N", 0.6667, 0.6667, 0.1268], ["N", 0.8333, 1.0, 0.1268], ["N", 0.6667, 0.1667, 0.1268], ["N", 0.8333, 0.5, 0.1268], ["N", 0.0, 0.8333, 0.1268], ["N", 1.0, 0.3333, 0.1268], ["Ga", 0.1667, 0.6667, 0.1694], ["Ga", 0.3333, 1.0, 0.1694], ["Ga", 0.1667, 0.1667, 0.1694], ["Ga", 0.3333, 0.5, 0.1694], ["Ga", 0.5, 0.8333, 0.1694], ["Ga", 0.5, 0.3333, 0.1694], ["Ga", 0.6667, 0.6667, 0.1694], ["Ga", 0.8333, 1.0, 0.1694], ["Ga", 0.6667, 0.1667, 0.1694], ["Ga", 0.8333, 0.5, 0.1694], ["Ga", 0.0, 0.8333, 0.1694], ["Ga", 1.0, 0.3333, 0.1694], ["N", 0.0, 0.5, 0.1833], ["N", 0.1667, 0.8333, 0.1833], ["N", 0.0, 0.0, 0.1833], ["N", 0.1667, 0.3333, 0.1833], ["N", 0.3333, 0.6667, 0.1833], ["N", 0.3333, 0.1667, 0.1833], ["N", 0.5, 0.5, 0.1833], ["N", 0.6667, 0.8333, 0.1833], ["N", 0.5, 0.0, 0.1833], ["N", 0.6667, 0.3333, 0.1833], ["N", 0.8333, 0.6667, 0.1833], ["N", 0.8333, 0.1667, 0.1833], ["Ga", 0.0, 0.5, 0.2258], ["Ga", 0.1667, 0.8333, 0.2258], ["Ga", 0.0, 0.0, 0.2258], ["Ga", 0.1667, 0.3333, 0.2258], ["Ga", 0.3333, 0.6667, 0.2258], ["Ga", 0.3333, 0.1667, 0.2258], ["Ga", 0.5, 0.5, 0.2258], ["Ga", 0.6667, 0.8333, 0.2258], ["Ga", 0.5, 0.0, 0.2258], ["Ga", 0.6667, 0.3333, 0.2258], ["Ga", 0.8333, 0.6667, 0.2258], ["Ga", 0.8333, 0.1667, 0.2258], ["N", 0.1667, 0.6667, 0.2397], ["N", 0.3333, 1.0, 0.2397], ["N", 0.1667, 0.1667, 0.2397], ["N", 0.3333, 0.5, 0.2397], ["N", 0.5, 0.8333, 0.2397], ["N", 0.5, 0.3333, 0.2397], ["N", 0.6667, 0.6667, 0.2397], ["N", 0.8333, 1.0, 0.2397], ["N", 0.6667, 0.1667, 0.2397], ["N", 0.8333, 0.5, 0.2397], ["N", 0.0, 0.8333, 0.2397], ["N", 1.0, 0.3333, 0.2397], ["H", 0.3333, 1.0, 0.2619], ["H", 0.1667, 0.1667, 0.2619], ["H", 0.3333, 0.5, 0.2619], ["H", 0.5, 0.8333, 0.2619], ["H", 0.6667, 0.6667, 0.2619], ["H", 0.6667, 0.1667, 0.2619], ["H", 0.8333, 0.5, 0.2619], ["H", 0.0, 0.8333, 0.2619], ["H", 1.0, 0.3333, 0.2619], ["O", 0.5545, 0.463, 0.805], ["O", 0.8109, 0.1461, 0.7564], ["O", 0.2663, 0.9149, 0.7525], ["O", 0.3807, 0.4506, 0.8525], ["O", 0.5343, 0.1827, 0.7912], ["N", 0.3584, 0.0734, 0.6981], ["Ti", 0.8217, 0.9098, 0.6771], ["N", 0.991, 0.5085, 0.9564], ["N", 0.652, 0.3357, 0.9544], ["O", 0.674, 0.866, 0.6488], ["Al", 0.8158, 0.5026, 0.9427], ["O", 0.4924, 0.4906, 0.6554], ["O", 0.3162, 0.9908, 0.9023], ["N", 0.4986, 0.0041, 0.6478], ["Al", 0.9625, 0.5145, 0.8873], ["Ti", 0.7107, 0.0263, 0.7225], ["Ti", 0.9369, 0.0882, 0.7739], ["N", 0.1205, 0.6776, 0.7962], ["Al", 0.3742, 0.1265, 0.8766], ["N", 0.638, 0.1077, 0.6987], ["O", 0.7884, 0.3116, 0.8631], ["O", 0.9322, 0.9568, 0.8552], ["Al", 0.702, 0.6289, 0.7967], ["O", 0.1491, 0.8116, 0.6509], ["N", 0.4936, 0.545, 0.9168], ["Al", 0.2746, 0.8145, 0.8896], ["O", 0.8486, 0.4225, 0.754], ["Al", 0.6086, 0.9349, 0.8912], ["N", 0.7062, 0.8456, 0.9045], ["O", 0.2791, 0.1735, 0.793], ["O", 0.3329, 0.651, 0.8202], ["O", 0.3986, 0.424, 0.966], ["Al", 0.3726, 0.8082, 0.8376], ["O", 0.4835, 0.341, 0.7482], ["O", 0.0694, 0.526, 0.6459], ["O", 0.9506, 0.1232, 0.9062], ["O", 0.0996, 0.8949, 0.8056], ["Ti", 0.2507, 0.898, 0.7148], ["O", 0.5041, 0.0252, 0.9606], ["N", 0.1631, 0.823, 0.9573], ["O", 0.8253, 0.2017, 0.9599], ["Al", 0.3577, 0.5363, 0.9426], ["Ti", 0.654, 0.2816, 0.8892], ["O", 0.8494, 0.7784, 0.6992], ["O", 0.992, 0.5324, 0.8484], ["Ti", 0.1751, 0.5387, 0.79], ["O", 0.1947, 0.4895, 0.9254], ["O", 0.5521, 0.8534, 0.7565], ["Al", 0.998, 0.7926, 0.674], ["Ti", 0.6623, 0.7025, 0.931], ["Al", 0.5992, 0.8627, 0.7939], ["O", 0.3036, 0.6331, 0.9654], ["N", 0.6199, 0.8396, 0.7028], ["O", 0.9532, 0.3613, 0.9034], ["N", 0.9968, 0.9632, 0.655], ["Ti", 0.1586, 0.0704, 0.8202], ["Ti", 0.9968, 0.5327, 0.7317], ["O", 0.9866, 0.7164, 0.7475], ["O", 0.5966, 0.7086, 0.8061], ["O", 0.2446, 0.1151, 0.8539], ["N", 0.6596, 0.3335, 0.6557], ["Ti", 0.4316, 0.3077, 0.9381], ["Ti", 0.0523, 0.1005, 0.72], ["Al", 0.9117, 0.3523, 0.834], ["Al", 0.5816, 0.1216, 0.8217], ["Al", 0.2458, 0.4223, 0.7465], ["Al", 0.3381, 0.9532, 0.9405], ["O", 0.0953, 0.2375, 0.7476], ["O", 0.3571, 0.167, 0.647], ["Al", 0.8508, 0.1963, 0.8853], ["O", 0.3675, 0.718, 0.6475], ["N", 0.6654, 0.1277, 0.907], ["N", 0.412, 0.5284, 0.721], ["O", 0.2203, 0.5174, 0.6867], ["O", 0.5186, 0.1447, 0.8552], ["Al", 0.8357, 0.2937, 0.7772], ["N", 0.9424, 0.3965, 0.6983], ["O", 0.4442, 0.8404, 0.8729], ["N", 0.8731, 0.2327, 0.6507], ["N", 0.2652, 0.2655, 0.9151], ["N", 0.8824, 0.0649, 0.7015], ["Al", 0.4034, 0.4095, 0.8881], ["Al", 0.6618, 0.1695, 0.9462], ["Al", 0.3261, 0.4303, 0.6816], ["O", 0.0965, 0.2657, 0.9607], ["O", 0.8387, 0.6511, 0.6515], ["O", 0.7792, 0.9798, 0.8002], ["Al", 0.8665, 0.7709, 0.7384], ["O", 0.5124, 0.9346, 0.8151], ["Ti", 0.0484, 0.37, 0.6668], ["O", 0.7618, 0.2262, 0.8119], ["O", 0.2207, 0.8078, 0.8509], ["N", 0.83, 0.6765, 0.9529], ["O", 0.1973, 0.3508, 0.6482], ["Ti", 0.8754, 0.0594, 0.8365], ["O", 0.0791, 0.6984, 0.6976], ["O", 0.0274, 0.9933, 0.9624], ["O", 0.1041, 0.9463, 0.7033], ["O", 0.9655, 0.2423, 0.852], ["O", 0.019, 0.9284, 0.9118], ["N", 0.4916, 0.2992, 0.8953], ["Ti", 0.0961, 0.1351, 0.9305], ["Ti", 0.4918, 0.1376, 0.6702], ["Ti", 0.5142, 0.8706, 0.6695], ["N", 0.211, 0.2355, 0.6952], ["Ti", 0.7789, 0.2732, 0.6793], ["O", 0.7342, 0.0314, 0.8626], ["Al", 0.1826, 0.6626, 0.9402], ["O", 0.6618, 0.4966, 0.7046], ["N", 0.9411, 0.9562, 0.7514], ["Al", 0.8892, 0.9436, 0.8931], ["Ti", 0.6662, 0.5041, 0.6674], ["O", 0.6045, 0.7555, 0.9622], ["N", 0.3004, 0.4576, 0.7851], ["Ti", 0.0364, 0.7024, 0.8269], ["O", 0.1057, 0.6653, 0.9023], ["Al", 0.1182, 0.8131, 0.7738], ["Al", 0.0093, 0.8384, 0.9448], ["Ti", 0.0185, 0.3649, 0.9403], ["Ti", 0.4172, 0.534, 0.8171], ["N", 0.1531, 0.5317, 0.7478], ["Al", 0.563, 0.507, 0.7341], ["O", 0.7036, 0.6456, 0.7561], ["O", 0.8563, 0.6607, 0.8136], ["Ti", 0.462, 0.2904, 0.7851], ["O", 0.8019, 0.4812, 0.9039], ["N", 0.359, 0.7996, 0.7005], ["O", 0.9988, 0.3828, 0.7985], ["O", 0.3442, 0.8043, 0.9244], ["Ti", 0.2128, 0.0937, 0.6752], ["O", 0.341, 0.14, 0.9583], ["Ti", 0.4622, 0.734, 0.7251], ["Ti", 0.2065, 0.6706, 0.6735], ["O", 0.0341, 0.1329, 0.8086]]}, "definitions": "The barrier for holes is the channel's valence edge less the insulator's, and that for electrons is the insulator's conduction edge less the channel's. By our own rule, the glass's valence edge passes over one filled level for every 20 anions, which in oxides usually puts it 0.2 to 0.7 eV under the highest, and with nitrogen can put it further. Its conduction edge passes over up to as many empty levels that are spread over fewer than ten atoms.", "run_times": ["r²SCAN and HSE06 on the channel's crystal (4 atoms): 11 s on 16 vCPUs (Intel Xeon).", "melt, quench and vibrations of the glass with PET-MAD, 6 runs (116 atoms): 3,328 to 3,561 s each on 4 vCPUs (AMD EPYC).", "r²SCAN relaxation of the glass in the DFT code, 6 runs (116 atoms): 139 to 421 s each on 16 vCPUs (AMD EPYC, Intel Xeon).", "levels of the glass in the DFT code, once with HSE06 and twice with dielectric-dependent PBE0, 6 runs (116 atoms): 267 to 682 s each on 16 vCPUs (AMD EPYC, Intel Xeon).", "melt and quench of the insulator on the channel with PET-MAD, 10 runs (302 atoms): 737 to 1,775 s each on 16 vCPUs (AMD EPYC, Intel Xeon).", "r²SCAN relaxation of the stack in the DFT code, 10 runs (392 atoms): 481 to 1,069 s each on 16 vCPUs (Intel Xeon)."]}